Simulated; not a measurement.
{"conductor": "Ru (hcp)", "grain_boundary": "asymmetric 77° boundary (9 -5 -4 -3)/(-3 8 -5 -7)", "guest": "O", "series": ["O at the asymmetric 77° boundary (9 -5 -4 -3)/(-3 8 -5 -7) of Ru (hcp)", "2.17 guests per nm² at the asymmetric 77° boundary (9 -5 -4 -3)/(-3 8 -5 -7) of Ru (hcp)"], "method_of_the_energies": "Plane-wave PAW DFT in our DFT code, at 0 K, without vibrations or spin–orbit coupling. The periodic cell has 208 atoms, and two boundaries about 15 Å apart, which an inversion makes alike. r²SCAN relaxed its atoms (to 0.015 eV/Å, on a coarser mesh, and without the program's test for saddles) and its third vector. The energies are single points on a mesh of 24 k-points in the whole zone, in a single layer along the normal, with a Gaussian smearing of 0.15 eV extrapolated to none, and with the search for lower electronic states on. Those in PBEsol and RPBE are on r²SCAN's structures, scaled evenly to each method's own bulk volume. The plane waves fade out smoothly around 540 eV in r²SCAN, 510 eV in PBEsol and 510 eV in RPBE. The segregation energy is the mean cost of moving a guest to the boundary from the perfect crystal, so a negative one favours the boundary. In the perfect crystal the guest has the lowest of 3 forms that r²SCAN relaxed, in holes that a learned potential proposed or in an atom's place. That cell is fixed, and has 144 sites and 66 k-points. Any of the host's atoms that are gained or lost count at the bulk's energy. The clean boundary has the same cutoffs and k-points.", "method_of_the_resistance": "Landauer transmission at zero bias between two semi-infinite perfect crystals, from plane-wave PAW DFT in our DFT code, in r²SCAN, PBEsol and LAK (the meta-GGA of Lebeda, Aschebrock and Kümmel), all on one structure. The junction's potential comes from a slab of 308 atoms, with about 15 Å or more of each crystal, k-points that span 38 Å or more, a Gaussian smearing of 0.1 eV and no search for lower electronic states. Each crystal's potential comes from a bulk run of its own. The plane waves fade out smoothly around 540 eV in r²SCAN, 510 eV in PBEsol and 570 eV in LAK. The conductance per area, G, is averaged over the electrons' energies at 300 K, with the atoms at rest, and is summed over 62 inequivalent k-points in r²SCAN, on a fixed mesh of 12×10. With G₁ and G₂ the perfect crystals' ballistic conductances, the specific resistance is 1/G − (1/G₁ + 1/G₂)/2, a formula that takes the arriving electrons' directions to be randomised. 1 fΩ m² is 10⁻¹⁵ Ω m². The junction is one boundary of the periodic cell, cut midway to the next on each side, and not relaxed again. The program's second, refined self-consistent run was left out.", "structure_found_by": "The clean boundary is the lowest that r²SCAN relaxed after a search on learned potentials. Each of its repeats was given 2 guests. 2 independent searches, and one more from their best, made 6,350 trials on the learned NEP89 and PET-MAD-XS, many with annealing, that varied the guests' places and the host's atoms. The learned PET-MAD ranked the best, and another learned potential annealed the lowest again. r²SCAN relaxed 7 candidates, and this is the lowest that ended soundly, as the relaxation's mesh ranked them. No larger repeat was tried, and the search kept the boundary to a layer about 10 Å thick. The host could rebuild, so the added resistance includes any change of the host's own form, and the segregation energy any gain that the clean boundary's search had missed.", "tests": "For three lone O and C atoms at such boundaries in Ru and Cu, finer meshes at the boundary changed the segregation energy by at most 0.025 eV (2.5%). A finer sum over k-points, with 15 Å of each crystal in place of 11, changed the added resistance by at most 3% of itself. Thicker grains weren't tested with a guest. Without one, grains about 1.7 times as thick changed the resistance by 7% in MoSi2, by 4% in Cu and by under 2% in seven other conductors. On 15 ordered grain boundaries in 11 conductors, 25 Å of each crystal in the slab changed the resistance by at most 0.5%. As a second code, SIESTA with TBtrans repeated 21 of our smaller general boundaries and faults in PBEsol, on the same structures and by the same formula. Of those, 9 had guests, and all were drawn at random. Our DFT code's whole resistance differed from SIESTA's by a median 0.9%, and by at most 19%.", "lab_check": "We found no usable measurement of what a known amount of an impurity adds to a boundary's resistance. On elemental metals' clean boundaries this method missed its lab check, as in earlier studies, since real polycrystals resisted up to several times as much. These energies haven't been compared with measurements.", "geometry": {"chosen": "At random, from the boundaries with unlike planes on the two sides that fit a small periodic cell, are turned by over 15° and lie over 10° from a symmetric one. It stands for a general boundary, but isn't a draw from a real film's.", "lower grain": {"plane": "(9 -5 -4 -3)", "along_x": "[-1 -4 5 -3]"}, "upper grain": {"plane": "(-3 8 -5 -7)", "along_x": "[-4 -1 5 -3]"}, "disorientation_deg": 77, "that_smallest_equivalent_rotation's_axis_from_the_boundary's_normal_deg": 36, "largest_strain_of_either_grain_in_the_plane_percent": 0.14, "r²SCAN_lattice_constants_A": [2.704, 2.704, 4.262]}, "doubts": ["Some of these results are doubtful; see the notes after them."], "guests_per_nm2": 2.17, "segregation_energy_eV": {"r²SCAN": -2.58, "PBEsol": -2.67, "RPBE": -2.44}, "resistance": {"r²SCAN": {"specific_resistance_fOhm_m2": 0.78, "conductance_per_fOhm_m2": 0.7104, "perfect_crystal's_ballistic_conductance_per_fOhm_m2": {"lower grain": 1.53, "upper grain": 1.66}, "percent_of_channels_reflected": {"lower grain": 53.7, "upper grain": 57.1}, "percent_that_must_reflect_for_want_of_a_channel_at_the_same_wavevector_of_this_cell": {"lower grain": 1.0, "upper grain": 8.0}, "change_in_the_resistance_on_every_other_k_point_percent": -1.1}, "PBEsol": {"specific_resistance_fOhm_m2": 0.78, "conductance_per_fOhm_m2": 0.7089, "perfect_crystal's_ballistic_conductance_per_fOhm_m2": {"lower grain": 1.53, "upper grain": 1.65}, "percent_of_channels_reflected": {"lower grain": 53.5, "upper grain": 57.0}, "percent_that_must_reflect_for_want_of_a_channel_at_the_same_wavevector_of_this_cell": {"lower grain": 1.0, "upper grain": 8.0}, "change_in_the_resistance_on_every_other_k_point_percent": -1.1}, "LAK": {"specific_resistance_fOhm_m2": 0.79, "conductance_per_fOhm_m2": 0.7054, "perfect_crystal's_ballistic_conductance_per_fOhm_m2": {"lower grain": 1.53, "upper grain": 1.66}, "percent_of_channels_reflected": {"lower grain": 54.0, "upper grain": 57.5}, "percent_that_must_reflect_for_want_of_a_channel_at_the_same_wavevector_of_this_cell": {"lower grain": 1.0, "upper grain": 9.0}, "change_in_the_resistance_on_every_other_k_point_percent": -1.0}}, "its_range_across_methods_as_percent_of_their_mean": 1.4, "resistivity_that_one_such_boundary_across_a_line_every_10_nm_would_add_uOhm_cm": {"r²SCAN": 7.8, "PBEsol": 7.8, "LAK": 7.9}, "the_clean_boundary": {"r²SCAN_energy_J_m2": 1.85, "specific_resistance_fOhm_m2": {"r²SCAN": 0.704, "PBEsol": 0.706, "LAK": 0.713}}, "added_resistance": {"fOhm_m2": {"r²SCAN": 0.076, "PBEsol": 0.073, "LAK": 0.078}, "as_percent_of_the_clean": {"r²SCAN": 10.7, "PBEsol": 10.4, "LAK": 10.9}, "agreement": "Every method has the resistance rise.", "fOhm_m2_on_every_other_k_point": {"r²SCAN": 0.075, "PBEsol": 0.071, "LAK": 0.077}}, "the_boundary": {"about": "In r²SCAN, against the perfect crystal with as many atoms. An atom is disturbed if its dozen or so nearest neighbours lie, as a root mean square, over 0.26 Å from their places on either side. Those counts, the distances and the holes are of the host's atoms alone. A guest's neighbours reach to 1.25 times its shortest bond to another element, allowing for the atoms' sizes.", "guests": [{"height_over_the_boundary's_plane_A": 0.7, "neighbours_A": [["Ru", 1.99], ["Ru", 2.02], ["Ru", 2.05], ["Ru", 2.11]], "Voronoi_volume_A3": 11.5, "Bader_charge_e": -0.97}, {"height_over_the_boundary's_plane_A": -0.1, "neighbours_A": [["Ru", 2.02], ["Ru", 2.03], ["Ru", 2.06], ["Ru", 2.17]], "Voronoi_volume_A3": 11.7, "Bader_charge_e": -0.96}], "the_guest_in_the_bulk": {"sort": "an added atom", "neighbours_A": [["Ru", 1.88], ["Ru", 1.91], ["Ru", 1.91], ["Ru", 1.91]], "Voronoi_volume_A3": 9.9, "Bader_charge_e": -0.98}, "host's_atoms_gained_by_each_repeat": 1, "with_the_guests": {"repeat's_area_A2": 92.0, "excess_volume_A3_per_A2": 0.4, "disturbed_atoms_per_nm2": 33.7, "thickness_of_their_layer_A": 5.4, "change_in_pairs_within_3.24_A_per_nm2": {"Ru–Ru": -21.7}, "shortest_distances_A": {"Ru–Ru": {"here": 2.34, "in_the_bulk": 2.64}}, "roomiest_hole's_distance_to_its_atoms_A": {"here": 2.29, "in_the_bulk": 1.89}}, "clean": {"repeat's_area_A2": 92.0, "excess_volume_A3_per_A2": 0.25, "disturbed_atoms_per_nm2": 32.6, "thickness_of_their_layer_A": 5.1, "change_in_pairs_within_3.24_A_per_nm2": {"Ru–Ru": -18.5}, "shortest_distances_A": {"Ru–Ru": {"here": 2.28, "in_the_bulk": 2.64}}, "roomiest_hole's_distance_to_its_atoms_A": {"here": 2.13, "in_the_bulk": 1.89}}}, "structure": {"repeat_in_the_plane_A": [[8.3278, 0.0, 0.0], [-1.3171, 11.0508, 0.0]], "lower_crystal": {"fills_the_heights_below_A": 0.0, "vectors_A": [[8.3278, 0.0, 0.0], [-1.3171, 11.0508, 0.0], [3.945, -2.4985, 0.2934]], "atoms_A": [["Ru", 4.272, 11.716, -1.051], ["Ru", 3.614, 9.329, -0.122]]}, "atoms_between_A": [["Ru", 3.394, 1.73, 0.114], ["Ru", -0.767, 6.823, 0.179], ["Ru", 6.023, 10.272, 0.422], ["Ru", 3.178, 4.337, 0.453], ["Ru", 1.641, 7.769, 0.718], ["Ru", 7.122, 1.844, 0.737], ["Ru", 5.59, 5.276, 0.997], ["Ru", 1.423, 10.384, 1.046], ["Ru", 1.21, 2.783, 1.28], ["Ru", 5.367, 7.881, 1.346], ["Ru", 5.147, 0.279, 1.57], ["Ru", 0.988, 5.394, 1.631], ["Ru", -0.552, 8.821, 1.883], ["Ru", 4.925, 2.891, 1.924], ["Ru", 3.397, 6.325, 2.192], ["Ru", 0.548, 0.384, 2.217], ["Ru", 7.341, 3.846, 2.479], ["Ru", 3.174, 8.931, 2.523], ["Ru", 2.955, 1.332, 2.77], ["Ru", 7.121, 6.451, 2.845], ["Ru", 5.584, 9.873, 3.081], ["Ru", 2.733, 3.953, 3.127], ["Ru", 6.676, 1.451, 3.329], ["Ru", 1.223, 7.381, 3.399], ["Ru", 0.974, 9.987, 3.654], ["Ru", 5.142, 4.892, 3.67], ["Ru", 0.756, 2.403, 3.925], ["Ru", 4.938, 7.494, 3.991], ["Ru", 3.37, 10.923, 4.219], ["Ru", 0.576, 5.028, 4.291], ["Ru", -0.996, 8.438, 4.545], ["Ru", 4.501, 2.508, 4.564], ["Ru", -1.198, 11.026, 4.863], ["Ru", 3.001, 5.942, 4.87], ["Ru", 6.898, 3.464, 5.017], ["Ru", 2.791, 8.536, 5.21], ["Ru", 2.476, 0.978, 5.346], ["Ru", 6.744, 6.095, 5.443], ["Ru", 2.297, 3.586, 5.725], ["Ru", 5.148, 9.504, 5.728], ["Ru", 6.258, 1.03, 5.842], ["Ru", 0.813, 7.027, 6.062], ["Ru", 0.569, 9.591, 6.219], ["Ru", 4.757, 4.447, 6.363], ["Ru", 0.283, 1.994, 6.487], ["Ru", 4.556, 7.149, 6.614], ["Ru", 0.111, 4.667, 6.852], ["Ru", 2.976, 10.581, 6.886], ["Ru", 3.767, 2.068, 7.174], ["Ru", 7.04, 8.06, 7.291], ["O", 6.574, 4.293, 7.532], ["Ru", 6.626, 10.668, 7.567], ["Ru", 2.561, 5.599, 7.609], ["Ru", 2.525, 8.211, 8.041], ["Ru", 5.975, 1.267, 8.155], ["O", 4.165, 4.65, 8.382], ["Ru", 0.68, 9.965, 8.564], ["Ru", 1.463, 1.495, 8.566], ["Ru", 7.685, 3.112, 8.8], ["Ru", 7.071, 5.768, 8.831], ["Ru", 5.073, 7.491, 9.013], ["Ru", 4.437, 10.009, 9.043], ["Ru", 3.773, 0.694, 9.349], ["Ru", 3.115, 3.265, 9.362], ["Ru", 0.474, 7.569, 9.574], ["Ru", 1.12, 5.029, 9.606], ["Ru", 6.806, 9.292, 9.853], ["Ru", 7.554, 0.817, 10.016], ["Ru", 4.908, 5.164, 10.22], ["Ru", 5.564, 2.563, 10.276], ["Ru", 2.86, 6.875, 10.398], ["Ru", 2.263, 9.405, 10.526], ["Ru", 0.949, 2.701, 10.839], ["Ru", 1.606, 0.118, 10.846], ["Ru", 6.617, 6.976, 11.112], ["Ru", 7.252, 4.413, 11.116], ["Ru", 4.648, 8.725, 11.356], ["Ru", 5.331, 0.211, 11.426], ["Ru", 3.332, 1.987, 11.68], ["Ru", 2.666, 4.565, 11.716], ["Ru", 0.701, 6.276, 11.92], ["Ru", 0.051, 8.812, 11.96], ["Ru", 6.414, 10.563, 12.262], ["Ru", 7.065, 2.09, 12.338], ["Ru", 5.074, 3.855, 12.552], ["Ru", 4.426, 6.391, 12.554], ["Ru", 2.462, 8.127, 12.803], ["Ru", 1.811, 10.69, 12.893], ["Ru", 1.144, 1.398, 13.141], ["Ru", 0.488, 3.964, 13.186], ["Ru", 6.836, 5.712, 13.423], ["Ru", 6.184, 8.248, 13.479], ["Ru", 4.218, 9.988, 13.72], ["Ru", 4.878, 1.5, 13.77], ["Ru", 2.895, 3.253, 14.014], ["Ru", 2.229, 5.818, 14.045], ["Ru", 0.264, 7.558, 14.298], ["Ru", -0.389, 10.106, 14.348], ["Ru", 7.28, 0.799, 14.605], ["Ru", 6.619, 3.374, 14.651], ["Ru", 4.641, 5.122, 14.89], ["Ru", 3.988, 7.671, 14.932], ["Ru", 2.018, 9.404, 15.175], ["Ru", 2.677, 0.915, 15.228]], "upper_crystal": {"fills_the_heights_above_A": 15.353, "vectors_A": [[-8.3278, 0.0, 0.0], [1.3171, -11.0508, 0.0], [-2.6312, 4.303, 0.2932]], "atoms_A": [["Ru", 1.358, 11.973, 15.231], ["Ru", -0.173, 12.445, 13.129]]}}, "notes_on_the_results": {"doubts": ["The host has changed its form, which the added resistance includes. With the guests taken out again, r²SCAN relaxes it to 0.52 eV a repeat above the clean form, where it has 0.734 fΩ m² against the clean form's 0.704."]}, "run_times": ["search for the boundary's low forms, on the learned potentials NEP89, PET-MAD-XS and PET-MAD, 3 runs: 3,659 to 3,710 s each on 32 vCPUs (AMD EPYC).", "anneals by molecular dynamics, and relaxations with a learned potential, and not DFT (206 atoms): 715 s on one shared H100.", "r²SCAN relaxation of a form of the boundary, in our DFT code, 7 runs (206 to 208 atoms): 17 to 28 s each on one H100.", "r²SCAN single points of the grains' perfect crystals, in our DFT code, 2 runs (2 atoms): 6 to 12 s each on one H200.", "r²SCAN relaxation of the clean boundary, in our DFT code (202 atoms): 14 s on one H200.", "relaxations of the guest in the perfect crystal's holes, on the learned potential PET-MAD (145 atoms): 95 s on 16 vCPUs (Intel Xeon).", "r²SCAN relaxation of the guest in the perfect crystal, in our DFT code, 3 runs (144 to 145 atoms): 184 to 344 s each on 16 vCPUs (AMD EPYC).", "r²SCAN single point of the perfect supercell, in our DFT code (144 atoms): 56 s on 16 vCPUs (AMD EPYC).", "r²SCAN single point of the guest in the perfect crystal, in our DFT code (145 atoms): 90 s on one H200.", "r²SCAN single point of the perfect supercell, in our DFT code (144 atoms): 72 s on one H200.", "PBEsol relaxation of the bulk, in our DFT code (2 atoms): 8 s on 16 vCPUs (AMD EPYC).", "PBEsol single point of the guest in the perfect crystal, in our DFT code (145 atoms): 56 s on one H200.", "PBEsol single point of the perfect supercell, in our DFT code (144 atoms): 40 s on one H200.", "RPBE relaxation of the bulk, in our DFT code (2 atoms): 9 s on 16 vCPUs (AMD EPYC).", "RPBE single point of the guest in the perfect crystal, in our DFT code (145 atoms): 57 s on one H200.", "RPBE single point of the perfect supercell, in our DFT code (144 atoms): 44 s on one H200.", "r²SCAN single point of the bicrystal with its guests, in our DFT code (208 atoms): 106 s on one H100.", "PBEsol single point of the bicrystal with its guests, in our DFT code (208 atoms): 41 s on one H100.", "PBEsol single points of the grains' perfect crystals, in our DFT code (2 atoms): 9 s on one H200.", "RPBE single point of the bicrystal with its guests, in our DFT code (208 atoms): 58 s on one H100.", "RPBE single points of the grains' perfect crystals, in our DFT code (2 atoms): 10 s on one H200.", "r²SCAN single point of the bicrystal, in our DFT code (202 atoms): 90 s on one H100.", "PBEsol single point of the bicrystal, in our DFT code (202 atoms): 56 s on one H200.", "RPBE single point of the bicrystal, in our DFT code (202 atoms): 45 s on one H200.", "r²SCAN transmission in our DFT code, 2 runs (306 to 308 atoms): 293 to 310 s each on one H100.", "PBEsol transmission in our DFT code (308 atoms): 280 s on one H100.", "LAK transmission in our DFT code (308 atoms): 330 s on one H100.", "r²SCAN transmission in our DFT code (305 atoms): 259 s on one H200.", "PBEsol transmission in our DFT code (305 atoms): 231 s on one H200.", "LAK transmission in our DFT code (305 atoms): 287 s on one H200.", "r²SCAN relaxation of the boundary with its guests taken out again, in our DFT code (204 atoms): 17 s on one H100."]}